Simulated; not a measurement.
{"formula": "CsGaUBr6", "space_group": "P-31c", "property": "effective masses", "method": {"name": "r²SCAN+U without spin–orbit coupling or phonons, as the bare bands' conductivity masses, averaged over each edge's carriers at 300 K", "program": "The DFT code and BoltzTraP2 26.3.1"}, "notes": ["A carrier's mass is the harmonic mean over directions.", "The distance to the next band is the least at one k-point, among the states within 0.1 eV of the edge.", "A density-of-states mass is that of one band with both spins which would hold as many carriers.", "The moments are held in their order, which a real crystal may have lost at 300 K. Another order, even of nearly the same energy, can halve or double a heavy mass.", "Values are capped at 50 mₑ. A heavier mass is only rough, and the interpolation's noise can make it far too light.", "These masses can depend strongly on the U, and with the same U two codes differed by a quarter in one of our tests. Real carriers in such a crystal may hop as small polarons, which are left out.", "In reality an actinide's 5f bands are much changed by spin–orbit coupling and by correlation, which are left out, so the figures for any edge that is made of them are only a rough guide.", "Coordinates of k are in the reciprocal axes of the conventional cell.", "The remaining notes are on the crystal's structure and ground state.", "The ground state's moments on uranium are the spins alone, without the orbital moments that spin–orbit coupling brings. The real moments on uranium, and their order, may be quite different, or they may vanish.", "In our tests on UO₂, CeO₂ and CeF₃, the gap in r²SCAN+U was about 1 to 3 eV too narrow (against the measured gaps in Chen and Kaltsoyannis, J. Phys. Chem. C 126, 11426, 2022; Lukens et al., Chemical Science, 2023; and Itoh et al., Journal of Luminescence, 2009).", "With spin–orbit coupling a gap in r²SCAN+U is usually too narrow, so it needn't be nearer the real one than the gap without.", "r²SCAN+U can choose the wrong magnetic order, or give one to a crystal that really has none."], "caution": "Some of these results are doubtful; see the notes after them.", "structure": {"cell": {"a": 7.781, "c": 15.31}, "sites": [["Cs", "2b", 0, 0, 0], ["Ga", "2c", "1/3", "2/3", 0.25], ["U", "2d", "2/3", "1/3", 0.25], ["Br", "12i", 0.0287, 0.3881, 0.6437]], "relaxed_in": "r²SCAN+U (U = 1 eV on uranium)", "starting_structure": "a calculated one from the Alexandria database"}, "values": {"electron_mass_mₑ": "over 50", "electron_masses_by_direction_mₑ": {"in the ab plane": "over 50", "along c": "over 50"}, "electron_density_of_states_mass_mₑ": 17, "effective_density_of_conduction_states_at_300_K_per_cm3": 1.7e+21, "conduction_bottom_at": "near k = (0.36, 0.29, 0.11)", "distance_to_the_next_conduction_band_of_its_spin_eV": 0.0, "distance_to_the_conduction_bottom_of_the_other_spin_eV": 0.98, "hole_mass_mₑ": 4.8, "hole_masses_by_direction_mₑ": {"in the ab plane": 3.4, "along c": 39}, "hole_density_of_states_mass_mₑ": 3.3, "effective_density_of_valence_states_at_300_K_per_cm3": 1.5e+20, "valence_top_at": "Γ", "distance_to_the_next_valence_band_of_its_spin_eV": 0.0, "distance_to_the_valence_top_of_the_other_spin_eV": 0.26}, "ground_state": {"method": "r²SCAN+U", "program": "dft", "energy_above_hull_meV_per_atom": 112, "magnetic_order": "ferromagnetic", "kind_of_order_is_decided_in_this_method": false}, "notes_on_the_results": {"notes": ["Electrons, whose edge lies at a point near k = (0.36, 0.29, 0.11): 110 mₑ in the ab plane and 180 along c, with a harmonic mean of 120. Their density-of-states mass, that of one band with both spins which would hold as many carriers as all their valleys do, is 16.5 mₑ. At the edge's own wavevector, the next band of its spin lies 0.02 eV higher. Among the states within 0.1 eV of the edge, that vertical distance falls to zero. The other spin's edge lies about 0.98 eV higher.", "The gap of these bands, 1.47 eV, is well under HSE06's, 2.61, so their edges may be other states than the real ones, or have other shapes.", "The remaining notes are on the crystal's structure and ground state.", "The magnetic order is undecided, since the lowest states are too close to rank with confidence. The spins lie 7.8 Å or more apart and hardly couple, so they would be paramagnetic at all but the lowest temperatures."], "on_the_method": {"known_error": "We have no test on magnets or on bands as narrow as its electrons' and holes', whose masses depend strongly on the functional and the U, and whose real carriers often hop as small polarons."}}, "run_times": {"this_property": ["r²SCAN+U single point with band energies, 5 runs (18 atoms, 75 k-points, spin-polarised): from 44 s (bands at 1 k-point) to 7.2 min (bands at 320 k-points) on 16 vCPUs (Intel Xeon), summing to 18 min.", "BoltzTraP2, band interpolation and Boltzmann transport (18 atoms, 12 bands, 72 irreducible k-points): 3 s on 4 vCPUs (AMD EPYC).", "Together these used 4.7 vCPU-hours."]}}